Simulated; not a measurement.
{"formula": "HfPt12Sn3", "space_group": "P4/mmm", "property": "orbital make-up of the electronic states", "method": {"name": "r²SCAN, with Löwdin's projections of the states", "program": "our DFT code", "known_error": "In our tests on 61 crystals, our DFT code and VASP agreed within 0.05 eV on a centre and 1 point on a share nine times in ten, but another choice of orbitals often changes a share by 10 to 60% of itself, and typically moves a centre by 0.1 eV, or by 0.3 for an early metal's d and 0.7 for a metal's p."}, "notes": ["Our DFT code projects the states on free atoms' orbitals, made orthogonal by Löwdin's method, and our own script averages over energy, so counts and shares are approximate.", "A shell's centre is the mean energy of the middle 80% of its filled states, over all its element's atoms, and its marks are the means around their 10% and 90% points. Its count includes its share of the bonds, so a formally empty shell has one too.", "Energies are from the Fermi level, and states are counted down to −12 eV, or −17 for Hf 5d, Sn 5s and Sn 5p. A shell may have gaps between its marks, so its centre is a mean and needn't be a level. Weight in a distant band can pull a mark far out, and the centre too.", "Densities of states are of both spins, and are converged to about 5%, except beside narrow peaks and in dips. Those at the Fermi level are averaged over about 0.1 eV, so beside a steep edge they take in its tail.", "The rest of the states lies in shells that aren't named, such as most elements' outer s, or in no orbital, as between the atoms. Most metals' empty p shells aren't projected on, so their neighbours' counts and shares take in part of that weight.", "These states are calculated without spin–orbit coupling, which would split Hf 5d, Pt 5d and Sn 5p."], "structure": {"cell": {"a": 4.016, "c": 16.124}, "sites": [["Hf", "1a", 0, 0, 0], ["Pt", "1c", 0.5, 0.5, 0], ["Pt", "1d", 0.5, 0.5, 0.5], ["Pt", "2h", 0.5, 0.5, 0.2491], ["Pt", "4i", 0, 0.5, 0.122], ["Pt", "4i", 0, 0.5, 0.3747], ["Sn", "1b", 0, 0, 0.5], ["Sn", "2g", 0, 0, 0.2499]], "relaxed_in": "r²SCAN", "starting_structure": "a calculated one from the Alexandria database"}, "values": {"filled_shells": {"Hf 5d": {"electrons_per_atom": 2.9, "centre_eV": -4.06, "lower_mark_eV": -6.6, "upper_mark_eV": -1.5}, "Pt 5d": {"electrons_per_atom": 9.0, "centre_eV": -3.58, "lower_mark_eV": -6.0, "upper_mark_eV": -1.3}, "Sn 5s": {"electrons_per_atom": 1.4, "centre_eV": -8.35, "lower_mark_eV": -10.9, "upper_mark_eV": -1.5}, "Sn 5p": {"electrons_per_atom": 2.5, "centre_eV": -5.47, "lower_mark_eV": -7.9, "upper_mark_eV": -2.2}}, "states_at_the_fermi_level_per_eV_per_atom": 0.26, "mean_states_per_eV_per_atom_in_ranges_from_the_fermi_level": {"−1.5 to 0 eV": 0.6, "−0.3 to 0 eV": 0.36, "0 to 0.3 eV": 0.15, "0 to 1.5 eV": 0.41}, "shares_at_the_fermi_level_percent": {"Pt 5d": 93, "Sn 5p": 5, "the rest": 1}, "states_at_the_fermi_level_per_eV_per_atom_of_its_element": {"Hf 5d": 0.021, "Pt 5d": 0.33, "Sn 5s": 0.001, "Sn 5p": 0.067}}, "ground_state": {"method": "r²SCAN", "program": "our DFT code", "energy_above_hull_meV_per_atom": 0, "magnetic_order": "none"}, "notes_on_the_results": {"notes": ["Within 1.5 eV of the Fermi level the density of states, per eV and atom and averaged over about 0.1 eV, is highest (1.26) at the lower end of that range. Within 1.5 eV of the Fermi level it is lowest (0.12) at +0.20 eV."]}, "run_times": {"this_property": ["Our DFT code, r²SCAN single point with density of states (16 atoms, 243 k-points, 1,024-point k-mesh for the density of states): 23 s on 16 vCPUs (AMD EPYC)."]}}